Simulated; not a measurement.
{"formula": "Ba3Pb2Cl10", "space_group": "R-3m", "property": "lattice thermal conductivity", "of": {"temperature_K": 600}, "method": {"name": "the phonons' Boltzmann equation with three-phonon, four-phonon and isotope scattering, and wave-like tunnelling between branches, on forces from r²SCAN+rVV10", "program": "The DFT code, phono3py 4.13 and FourPhonon 1.3, with our own scripts for the force constants", "known_error": "In our tests near 300 K, some in PBEsol, crystals that were too anharmonic for this method or had imaginary modes came out at 0.3 to 4 times the measured value."}, "notes": ["The crystal is taken as perfectly ordered, and any mixing of its elements on one kind of site, as in a solid solution, would usually lower the conductivity, and greatly if their masses differ widely.", "An element's sites are numbered in the order in which the structure lists them.", "Wavevectors q are in the reciprocal axes of the conventional cell.", "The vibrations are calculated without spin–orbit coupling, which can shift them with such heavy atoms.", "The remaining notes are on the crystal's structure and ground state.", "Without spin–orbit coupling, the gap in r²SCAN+rVV10 of a halide of Tl or Pb is typically about 10% too narrow.", "With spin–orbit coupling a gap in r²SCAN+rVV10 is usually too narrow, so it needn't be nearer the real one than the gap without."], "caution": "Some of these results are doubtful; see the notes after them.", "values": {"conductivity_W_per_m_K": null}, "structure": {"cell": {"a": 5.076, "c": 61.628}, "sites": [["Ba", "3a", 0, 0, 0], ["Ba", "6c", 0, 0, 0.4028], ["Pb", "6c", 0, 0, 0.1978], ["Cl", "6c", 0, 0, 0.0516], ["Cl", "6c", 0, 0, 0.1502], ["Cl", "6c", 0, 0, 0.2462], ["Cl", "6c", 0, 0, 0.3512], ["Cl", "6c", 0, 0, 0.4542]], "relaxed_in": "r²SCAN+rVV10", "starting_structure": "a calculated one, made by putting other elements into a structure from the Materials Project or the Crystallography Open Database and relaxing it with the learned potential PET-OMat"}, "ground_state": {"method": "r²SCAN+rVV10", "program": "dft", "energy_above_hull_meV_per_atom": 27, "magnetic_order": "none"}, "notes_on_the_results": {"notes": ["The conductivity isn't settled, since in displacements as large as thermal motion's at 600 K the cubic forces are 38.6% of the harmonic ones, and we trust force constants of the lattice at rest only up to 30%. The fitted force constants give no imaginary phonon.", "Its phonons' widths are on average 31.1% of their frequencies, counting none as over 100%, where we trust this perturbation theory only up to 8%. Without four-phonon scattering, whose calculated rates are unsure once they are so high, the mean width would be 16.5%. The solution itself came to 0.39 W/(m K), as a mean over directions. That and the figures below may be far off, and count as no values. In our tests, crystals that were too anharmonic mostly came out at 0.4 to 0.9 times their measured conductivities, but CuI at 4 times. The force constants were fitted to the forces in 84 randomly displaced supercells, with Born charges found by perturbation theory with r²SCAN.", "By direction, the solution came to 0.40 W/(m K) in the plane of a and b, and 0.39 along c.", "The heat capacity is 1.34 MJ/(m³ K). In displacements as large as classical thermal motion's, the cubic forces are 39% of the harmonic ones. The strongest bonds set that figure, which says little of a loosely held atom. Over all the modes, most of which carry little heat, the phonons' widths are on average 31.1% of their frequencies, and would be 16.5% without four-phonon scattering. Four-phonon collisions make 42% of the scattering of those that carry the heat.", "Half of the heat is carried by phonons below 44 cm⁻¹, and nine tenths below 146, in a spectrum that reaches 207. Half is carried by free paths of over 0.99 nm, in modes that hold 2.4% of the heat capacity. Half is carried by phonons that are faster than 1.5 km/s, and half by those that live longer than 0.61 ps. These medians follow whichever modes still carry the heat, so more scattering can raise them.", "By frequency, in steps of 20 cm⁻¹ from zero, the shares of the heat are 30, 15, 20, 7, 4, 3, 8 and 8%, with 5% above 160. By branch, counted from the lowest at each wavevector, the first 6 carry 10, 19, 8, 4, 5 and 5%, and the other 39 together 49%.", "These are the 8 modes with the largest shares of the heat on this mesh of 507 wavevectors, each with its number of equivalent wavevectors, its frequency, speed and lifetime, and their joint share: branch 2 at q = (1/13, 0, 0), ×6, 11 cm⁻¹, 2.0 km/s, 13 ps, 7.4%; branch 3 at q = (0, 0, 1), a wave that triples the cell, ×2, 18 cm⁻¹, 3.3 km/s, 8.2 ps, 4.8%; branch 1 at q = (1/13, 0, 0), ×6, 10 cm⁻¹, 1.7 km/s, 5.7 ps, 2.5%; branch 1 at q = (0, 0, 1), a wave that triples the cell, ×2, 10 cm⁻¹, 1.8 km/s, 14 ps, 2.3%; branch 2 at q = (0, 0, 1), a wave that triples the cell, ×2, 10 cm⁻¹, 1.8 km/s, 14 ps, 2.3%; branch 2 at q = (1/13, 1/13, 1), ×12, 19 cm⁻¹, 1.8 km/s, 3.4 ps, 2.2%; branch 2 at q = (1/13, 0, 1), ×6, 13 cm⁻¹, 1.6 km/s, 6.4 ps, 2.0%; branch 2 at q = (1/13, 1/13, 0), ×6, 20 cm⁻¹, 1.7 km/s, 4.7 ps, 1.5%. The modes nearest Γ also stand for the longer waves that the mesh misses, so their shares, and those of the lowest frequencies, depend on the mesh. The four-phonon rates are sampled at random, so the lifetime and share of a mode that is scattered mostly that way can be far off.", "It would be 34% higher without four-phonon scattering, the same with one isotope of each element, and the same by relaxation times, which treat every collision as resisting the flow. Tunnelling between modes gives 66% of it, or 0.26 W/(m K), which is left out of the shares of the heat above. Our own correction for the longest sound waves, which phono3py's mesh samples poorly, gives 4% of the conductivity. In grains of 100 nm, whose walls scatter every phonon, it is 0.38 W/(m K), or 97% as much. That includes 0.26 W/(m K) of tunnelling, which was calculated again with the walls' scattering added to the modes' widths. Of the heat in those grains, tunnelling aside, half is carried below 47 cm⁻¹ and nine tenths below 147, and the lowest three branches carry 33%. With tunnelling, the conductivity within such a grain is 0.39 W/(m K) along a, 0.39 along b and 0.38 along c. Tunnelling isn't calculated again for the mean values without four-phonon scattering and with one isotope of each element, but is held at 0.26 W/(m K).", "By the fitted force constants, the lowest optical mode at Γ is 25 cm⁻¹, moving the atoms mostly perpendicular to c, with 88% of its kinetic energy on Pb; and the lowest mode of the waves that double the cell, at q = (0, 0, 3/2), is 14 cm⁻¹, moving the atoms mostly perpendicular to c, with 69% of its kinetic energy on Pb, 20% on Cl and 11% on Ba (11% on Ba2). Under 40 cm⁻¹ the fit can be off by tens of cm⁻¹, and can hide a weak instability. A mode can be low because its atoms are heavy, so these shares needn't show which atom is held most loosely.", "At 600 K its phonons are strongly damped. Heat then also shifts their frequencies, which is left out, and can change the value by a third or more.", "A separate calculation of its harmonic spectrum, by frozen waves, found no imaginary mode at its own wavevectors."]}, "run_times": {"this_property": ["Drawing of randomly displaced supercells: 2 s on 4 vCPUs (AMD EPYC).", "r²SCAN+rVV10 single point, 88 runs: from 5 s (45 atoms, 4 k-points) to 24 s (75 atoms, 3 k-points) on 16 vCPUs, summing to 13 min.", "r²SCAN DFPT permittivity and Born charges with their ground state (15 atoms, 25 k-points, further k-points of its own for the field's response): 15 s on 16 vCPUs (AMD EPYC).", "phono3py and FourPhonon, phonon Boltzmann transport with three-phonon scattering and randomly sampled four-phonon processes, after a fit of force constants to given forces (15 atoms, 507 three-phonon q-points): 3.9 min on 16 vCPUs (AMD EPYC).", "Together these used 4.6 vCPU-hours."]}}